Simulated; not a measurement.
{"material": "amorphous Ta₉₀Ti₁₀ oxide", "family": "optical oxide films and glasses", "design": {"base": "Ta", "second": "Ti", "second_percent": 10, "third": null, "third_percent": 0, "fourth": null, "fourth_percent": 0}, "nominal_atomic_percent": {"O": 71.01, "Ta": 26.09, "Ti": 2.9}, "method": "One cell of this glass, which learned potentials quenched from the melt and DFT then relaxed. One cell's values scatter about the glass's. Springs kept the hot anions from pairing. So fast a quench leaves more disorder than a real glass has, and the composition may really crystallise or unmix. VASP then calculated the cells in r²SCAN+rVV10 at one k-point, without spin. A cell counts as relaxed if no force is over 0.15 eV/Å. A learned potential proposes how the ions follow a strain or a field, and directions in which it slides are pinned. That can leave one cell's modulus a fifth too high. The moduli are Voigt's averages, an upper bound. Neighbours are counted within 1.32 times the cation's usual distance to its three nearest anions, and their means are over the cations. The mean bond length averages each kind of bond's median. The formation energy is from the elements' crystals and molecules, whose runs had their own cutoff and k-meshes, with no correction. The electrons' responses are plain r²SCAN's. The spectrum is of independent electrons on a finer mesh, with the empty bands raised by HSE06's shift. Tauc's line is fitted where α is 30,000 to 200,000 per cm, and no gap is given where it ends well below the cells' lowest transitions. The index is at 633 nm, from ε∞ in a finite field, with that spectrum's dispersion.", "check_against_measurements": {"summary": "Against measurements on dense films and bulk glasses of oxides and oxynitrides, this method's mean error, and its root-mean-square error in a change, were: density 1% low and 5% (45 cases); Young's modulus 18% low and 21% (29 cases); index 1% high and 3% (34 cases); dielectric constant κ 3% low and 37% (76 cases); Tauc gap 13% low and 23% (31 cases, and 1 with no value). Over amorphous materials of all sorts, they were 1% high and 2% for 50 bond lengths, and 1% high and 13% for 53 coordination numbers. No formation energy or thermal conductivity was compared.", "properties": {"density": {"bar": "met", "least_change_taken_as_resolved": "12%"}, "Young's modulus": {"bar": "missed, with an error in a change of 21% (23% among films), against a bar of 11% and 64% for predicting no change", "least_change_taken_as_resolved": "26%"}, "refractive index": {"bar": "missed, with an error in a change of 4.1% among films, against a bar of 3.5% and 19% for predicting no change", "least_change_taken_as_resolved": "7%"}, "dielectric constant κ": {"bar": "missed, with an error in a change of 37% (45% among films), against a bar of 15% and 90% for predicting no change", "least_change_taken_as_resolved": "57%"}, "Tauc gap": {"bar": "missed, with an error in a change of 23%, against a bar of 9% and 39% for predicting no change", "least_change_taken_as_resolved": "26%"}, "mean bond length": {"bar": "missed, with an error in a change of 2.7% among films, against a bar of 2% and 22% for predicting no change", "least_change_taken_as_resolved": "4%"}, "mean coordination number": {"bar": "missed, with an error in a change of 13% (15% among films), against a bar of 10% and 69% for predicting no change", "least_change_taken_as_resolved": "17%"}}}, "atoms_in_the_cell": {"O": 71, "Ta": 26, "Ti": 3}, "density_g_per_cm3": 6.994, "youngs_modulus_gpa": 86.169, "mean_coordination": 5.552, "mean_bond_length_angstrom": 1.956, "formation_energy_ev_per_atom": -3.025, "static_dielectric_constant": 17.571, "refractive_index": 2.087, "tauc_gap_ev": 4.635, "bulk_modulus_gpa": 59.664, "shear_modulus_gpa": 34.213, "electronic_dielectric_constant": 4.175, "hse06_gap_between_levels_at_gamma_ev": 4.453, "failures": [], "structure_from_the_learned_potential": {"cubic_cell_side_angstrom": 11.381, "positions_angstrom": {"O": [[4.045, 8.405, 4.255], [5.814, 9.793, 2.411], [7.094, 9.819, 8.888], [7.918, 2.767, 0.061], [8.634, 8.838, 6.719], [9.382, 7.008, 3.964], [0.881, 5.135, 6.232], [8.764, 8.932, 1.796], [4.307, 6.721, 10.826], [0.446, 6.821, 8.118], [4.85, 11.129, 4.366], [1.987, 8.883, 9.166], [10.589, 9.533, 4.854], [9.369, 10.947, 10.033], [2.596, 7.839, 1.244], [9.422, 8.033, 9.014], [4.187, 1.897, 10.899], [1.666, 7.101, 10.462], [0.053, 9.523, 10.932], [3.855, 6.115, 3.276], [10.673, 5.518, 1.83], [6.872, 5.375, 10.52], [2.392, 3.518, 3.017], [11.152, 9.725, 8.306], [6.123, 4.859, 3.531], [3.593, 10.659, 7.969], [7.504, 10.275, 4.574], [6.587, 8.136, 0.049], [3.987, 4.146, 5.251], [0.235, 4.195, 8.988], [1.153, 0.386, 0.822], [6.76, 0.706, 1.677], [1.876, 8.752, 6.735], [9.88, 6.298, 6.526], [7.685, 2.197, 5.749], [1.53, 0.123, 9.63], [7.257, 6.435, 5.882], [1.905, 2.479, 10.807], [6.778, 7.014, 8.463], [3.622, 0.468, 1.66], [3.953, 4.332, 9.352], [9.828, 4.383, 10.899], [8.627, 4.489, 4.496], [5.505, 3.24, 7.332], [2.518, 2.92, 7.375], [0.11, 7.991, 2.082], [11.077, 3.398, 4.062], [10.086, 3.309, 6.564], [8.863, 11.323, 7.203], [7.807, 6.526, 2.018], [8.907, 5.227, 8.502], [10.719, 7.039, 11.126], [1.5, 5.934, 2.634], [9.719, 0.802, 4.789], [1.544, 4.765, 0.244], [3.187, 6.023, 7.224], [6.602, 7.817, 3.738], [4.257, 4.19, 1.22], [4.738, 8.615, 9.32], [9.765, 0.356, 1.136], [1.433, 7.434, 4.801], [8.671, 2.458, 2.952], [5.612, 9.229, 6.443], [11.338, 2.97, 1.321], [7.835, 2.704, 8.818], [1.962, 9.556, 3.499], [3.429, 10.156, 11.095], [5.018, 2.337, 3.224], [1.251, 11.062, 6.187], [10.824, 1.743, 10.281], [5.98, 0.407, 7.67]], "Ta": [[8.362, 1.593, 1.395], [11.002, 11.349, 11.102], [1.077, 9.479, 5.089], [2.759, 0.574, 11.233], [3.455, 3.686, 11.015], [5.599, 9.356, 4.552], [0.127, 3.415, 10.734], [8.328, 7.013, 7.347], [0.935, 6.633, 0.807], [9.793, 7.194, 2.225], [4.246, 4.207, 3.387], [1.739, 10.453, 7.982], [7.535, 5.934, 4.05], [7.015, 8.397, 1.842], [8.203, 4.199, 10.015], [2.61, 7.533, 3.214], [3.753, 4.12, 7.253], [0.649, 4.085, 2.632], [5.114, 0.58, 2.687], [10.808, 4.847, 7.366], [6.847, 2.008, 7.388], [9.074, 10.542, 5.462], [3.258, 8.327, 10.559], [8.913, 9.926, 8.571], [0.017, 8.091, 9.56], [9.393, 2.751, 4.831]], "Ti": [[5.377, 10.006, 8.051], [5.968, 7.016, 10.111], [1.678, 6.761, 6.69]]}}, "structure_relaxed_by_dft": {"cubic_cell_side_angstrom": 11.242, "positions_angstrom": {"O": [[3.945, 8.237, 4.399], [5.606, 9.623, 2.419], [6.927, 9.707, 8.911], [7.832, 2.679, 0.049], [8.511, 8.767, 6.679], [9.247, 7.007, 3.868], [0.875, 5.098, 6.116], [8.597, 8.869, 1.691], [4.104, 6.495, 10.647], [0.375, 6.773, 7.992], [4.776, 10.979, 4.418], [1.879, 8.798, 9.061], [10.449, 9.378, 4.773], [9.194, 10.827, 10.034], [2.556, 7.764, 1.178], [9.226, 7.946, 8.956], [4.217, 1.896, 10.731], [1.553, 6.952, 10.29], [0.074, 9.383, 10.859], [3.934, 6.109, 3.067], [10.576, 5.461, 1.832], [6.728, 5.221, 10.431], [2.441, 3.437, 2.872], [10.927, 9.666, 8.242], [6.144, 4.745, 3.453], [3.509, 10.571, 7.92], [7.401, 10.158, 4.489], [6.337, 7.972, 0.028], [3.915, 4.196, 5.12], [0.291, 4.215, 8.883], [1.181, 0.42, 0.859], [6.769, 0.582, 1.744], [1.795, 8.718, 6.65], [9.728, 6.241, 6.385], [7.595, 2.132, 5.577], [1.443, 0.136, 9.561], [7.121, 6.346, 5.816], [1.937, 2.474, 10.662], [6.62, 6.845, 8.355], [3.617, 0.472, 1.658], [4.02, 4.286, 9.161], [9.718, 4.362, 10.771], [8.638, 4.462, 4.475], [5.469, 3.202, 7.142], [2.485, 2.888, 7.255], [0.138, 7.938, 2.103], [11.055, 3.29, 4.049], [9.981, 3.224, 6.544], [8.634, 0.011, 7.156], [7.7, 6.44, 1.937], [8.811, 5.188, 8.396], [10.49, 6.99, 11.084], [1.527, 5.869, 2.649], [9.687, 0.752, 4.756], [1.554, 4.703, 0.305], [3.159, 6.012, 7.17], [6.505, 7.704, 3.689], [4.359, 4.156, 1.16], [4.605, 8.413, 9.166], [9.77, 0.346, 1.201], [1.41, 7.39, 4.722], [8.619, 2.453, 2.926], [5.607, 9.051, 6.447], [11.152, 2.908, 1.29], [7.777, 2.648, 8.662], [2.01, 9.476, 3.383], [3.42, 10.028, 10.917], [5.021, 2.305, 3.21], [1.205, 11.012, 6.076], [10.658, 1.738, 10.086], [5.857, 0.382, 7.565]], "Ta": [[8.331, 1.527, 1.401], [10.948, 11.223, 10.953], [1.075, 9.43, 4.967], [2.795, 0.591, 11.117], [3.49, 3.698, 10.839], [5.515, 9.2, 4.564], [0.143, 3.367, 10.592], [8.199, 6.912, 7.283], [0.901, 6.551, 0.82], [9.657, 7.18, 2.11], [4.287, 4.183, 3.262], [1.668, 10.385, 7.871], [7.516, 5.868, 4.008], [6.855, 8.271, 1.787], [8.093, 4.089, 9.913], [2.613, 7.467, 3.165], [3.725, 4.089, 7.096], [0.692, 4.004, 2.587], [5.097, 0.532, 2.72], [10.661, 4.813, 7.278], [6.791, 1.934, 7.235], [8.946, 10.388, 5.425], [3.149, 8.194, 10.415], [8.737, 9.868, 8.536], [11.182, 8.005, 9.454], [9.345, 2.684, 4.78]], "Ti": [[5.279, 9.866, 8.012], [5.776, 6.795, 9.971], [1.653, 6.712, 6.591]]}}, "run_times": ["melt and quench on the learned potential PET-MAD-S 1.6 (with VASP's single points, to correct its pressure), 6 runs (100 atoms): 4,305 to 9,550 s each on 4 vCPUs (AMD EPYC, Intel Xeon).", "r²SCAN+rVV10 relaxation in VASP, 6 runs (100 atoms): 669 to 3,731 s each on 16 vCPUs (AMD EPYC, Intel Xeon).", "r²SCAN response to a field in VASP, 4 runs (100 atoms): 1,489 to 3,689 s each on 16 vCPUs (AMD EPYC, Intel Xeon).", "r²SCAN+rVV10 force constants in VASP, 4 runs (100 atoms): 542 to 1,099 s each on 16 vCPUs (AMD EPYC, Intel Xeon).", "r²SCAN+rVV10 elastic constants in VASP, 6 runs (100 atoms): 961 to 2,087 s each on 16 vCPUs (AMD EPYC, Intel Xeon).", "HSE06 levels in VASP, 4 runs (100 atoms): 225 to 354 s each on 16 vCPUs (AMD EPYC, Intel Xeon).", "r²SCAN optical spectrum in VASP, 4 runs (100 atoms): 628 to 964 s each on 16 vCPUs (AMD EPYC, Intel Xeon)."]}